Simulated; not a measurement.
{"formula": "FrY(SeO4)2", "space_group": "P-3", "property": "band gap", "method": {"name": "HSE06, without phonons or spin–orbit coupling, but for the values that name the coupling", "program": "dft"}, "notes": ["HSE06's band edges were sought on its k-mesh, at points where the ground state's bands lie at or near their edges, and where its own levels pointed to a narrower gap. So a place that symmetry doesn't fix is usually taken from those bands, and is only rough.", "The change that spin–orbit coupling makes to the gap is from HSE06 made self-consistent with it.", "Coordinates of k are in the reciprocal axes of the conventional cell.", "The remaining notes are on the crystal's structure and ground state.", "Nearly all the compounds of Fr from which the hull is built are copies of like elements' compounds, so a missing competing phase is likelier than usual."], "values": {"band_gap_eV": 6.2, "gap_type": "indirect, but nearly direct", "valence_top_at": "near k = (0.11, −0.06, 0.33)", "conduction_bottom_at": "Γ", "least_direct_gap_eV": 6.21, "least_direct_gap_at": "Γ", "band_gap_with_spin_orbit_eV": 6.14, "gap_type_with_spin_orbit": "direct, or nearly so", "least_direct_gap_with_spin_orbit_eV": 6.14}, "structure": {"cell": {"a": 5.474, "c": 9.144}, "sites": [["Fr", "1a", 0, 0, 0], ["Y", "1b", 0, 0, 0.5], ["Se", "2d", "1/3", "2/3", 0.2888], ["O", "2d", "1/3", "2/3", 0.1121], ["O", "6g", 0.0837, 0.3599, 0.3516]], "relaxed_in": "r²SCAN", "starting_structure": "a guess, made by putting other elements into another crystal's structure, with its cell estimated from like compounds, by learned potentials and a fit to DFT's volumes"}, "ground_state": {"method": "r²SCAN", "program": "dft", "energy_above_hull_meV_per_atom": 0, "band_gap_eV": 4.95, "band_gap_with_spin_orbit_eV": 4.92, "magnetic_order": "none"}, "notes_on_the_results": {"notes": ["At their nearest, the two edges' k-points lie 0.26 Å⁻¹ apart."], "on_the_method": {"known_error": "In our tests on 19 crystals other than halides to which it gave over 6 eV, HSE06 missed the measured gap, mostly an edge of absorption, by 0.65 eV on average, and was usually too narrow."}}, "run_times": {"this_property": ["HSE06 single point with band energies, 2 runs (12 atoms): 11 s (18 k-points, bands at 1 k-point) and 18 s (32 k-points, bands at 2 k-points) on 16 vCPUs (AMD EPYC).", "HSE06+SOC single point with band energies (12 atoms, 18 k-points, bands at 1 k-point): 2.4 min on 32 vCPUs (Intel Xeon).", "Together these used 83 vCPU-minutes."]}}